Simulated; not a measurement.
{"property": "core-level binding energies and their shifts (XPS)", "surface": "bare W(110)", "species": "BF3 (boron trifluoride), adsorbed whole. Its B is bonded to 3 W of the surface; 3 of its F are each bonded to 1 W of the surface.", "structure_from": "r²SCAN+rVV10 in our DFT code relaxed it, after a search with a learned potential. It's the lowest structure found in which the adsorbate stays whole, and its reactions, which may lead lower, weren't searched for. In that functional it lies at -0.92 eV from the clean slab and the free adsorbate.", "series": ["Core levels after adsorption of compounds of B on bare W(110), changing the ligands", "Core levels after adsorption of the compounds MF3 on bare W(110), changing the central atom M", "Core levels after adsorption of BF3 on the close-packed faces of bare metals, changing the metal", "Core levels after adsorption of BF3 on the metals, nitrides and oxides that meet in selective deposition, changing the surface"], "slab": "The slab was cut from the bulk crystal, with 4 atomic layers. The lowest 2 are held at the bulk's places. Here its cell has 64 W, B and 3 F in all, on 1.13 nm², which makes 0.88 of the added species per nm².", "definition": "A binding energy is the energy that takes one electron out of that atom's core shell, with the other electrons relaxed and the nuclei held, as in the main line of an X-ray photoelectron spectrum (XPS). It counts from the Fermi level. For a shift from a gas, the clean face's work function is added. A shift is this line less the other, so that a positive one is a higher binding energy. Its initial-state part is the change in the depth of the shell's Kohn–Sham level without a hole, and its final-state part is the rest, which is negative where the hole is better screened. Satellites, multiplets and vibrations are left out.", "method": "Plane-wave PAW DFT in VASP 6.6.1, in r²SCAN, RPBE and PBEsol, all on that one structure, with a cutoff of 450 eV, real-space projectors, Gaussian smearing of 0.15 eV, a Γ-centred 3×3 mesh, and the Coulomb kernel cut off across the vacuum. The PAW files are W_sv_GW, B and F. Each energy is the difference of two self-consistent total energies, with and without the hole (ΔSCF). The hole is spherical and has no spin, and the rest of the core is frozen. The runs have no spin. The electron goes to the Fermi level. Our own classical correction, for a charge and its mirror image with the calculated dipole, takes out the repulsion of the hole's periodic images. Charges are Bader's, from critic2, and count the hole's own. They're only a rough guide to a shift, since a hole makes its atom's basin swell, and the border between two atoms of one element moves easily. So a species' gain of Bader electrons overstates what the hole draws from the slab, most of all where its atom is bonded to the surface. A bond here is a distance within about 0.4 Å of the sum of two covalent radii.", "scale": "The calculation gives only differences, so each functional is made to match one measured line of each element, which no shift depends on: B 1s at 199.98 eV in BCl3 gas (as given by Beach, 1985); F 1s at 694.31 eV in HF gas (as given by Beach, 1985); W 4f7/2 at 31.4 eV from the Fermi level in tungsten (as given by the X-Ray Data Booklet).", "known_errors": "Our lab check was on faces of metals, clean and with atoms or small molecules. r²SCAN missed 19 measured shifts of the substrate's own top atoms by 0.07 eV on average, or 20% of their mean size (RPBE by 0.06 eV and PBEsol by 0.06 eV), and by 0.1 at most, and had the right sign in 15 of the 15 of 0.2 eV or more. It missed 34 binding energies by 0.20 eV on average, or 0.05% (RPBE by 0.26 eV and PBEsol by 0.27 eV), and by 0.7 at most. In a change of those from one species or surface to another it missed by 0.29 eV, or 23% of the changes' mean size. That met our own marks. It had no case like this one, with such a species on this sort of substrate, so these values' errors may be larger. On the molecules by which we chose the PAW files, r²SCAN's shifts differed on average from those of all-electron PySCF, whose whole core relaxes, by 0.10 eV for B (3%; 5 molecules; 0.12 eV in the final-state part alone), 0.03 eV for F (3%; 8 molecules; 0.01 eV in the final-state part alone) and 0.07 eV for W (1%; 4 molecules; 0.03 eV in the final-state part alone). In tests on Al, Cu or Ru, a line moved by 0.02 eV on average and 0.07 at most with the holes twice as far apart, at the same coverage (6 holes, in PBEsol); by 0.01 eV on average and 0.02 at most with a finer k-mesh (6 holes, in PBEsol); by 0.04 eV on average and 0.14 at most with a cutoff of 600 eV and exact projectors (6 holes, in r²SCAN). At the top of a tall species the holes' distance moved one by 0.11 eV. No thicker slab of a metal was tested. No shift of a surface species from a free molecule was checked against measurements, and such a one also has the error of the face's vacuum level. The lines are for this coverage, and include the field of the species in the other cells. In three PBEsol tests outside metals, a quarter of the coverage moved a line by 0.14 to 0.37 eV, or 14 to 27% of the species' change to the vacuum level. A line also depends on its structure: bonds 0.02 Å shorter moved one molecule's Hf 4f by 0.22 eV.", "substrate": {"about": "Its own lines are of a hole in a supercell of 64 atoms of the bulk crystal, at the slab's calculated lattice. The scales' crystals have lattices of their own, so even a pure metal's line can differ a little from the one that sets its scale.", "binding_energy_eV": {"W 4f7/2": {"r²SCAN": 31.39, "RPBE": 31.39, "PBEsol": 31.39}}, "clean_face's_work_function_eV": {"r²SCAN": 4.92, "RPBE": 4.68, "PBEsol": 4.92}, "work_function_with_the_species_in_r²SCAN_eV": 4.96}, "lines": [{"line": "B 1s", "atom": "B1", "which_is": "B in BF3, bonded to 3 F, and to 3 W of the surface", "atoms_like_it_with_itself": 1, "bond_lengths_ang": {"F": [1.39, 1.41, 1.41], "surface W": [2.45, 2.57, 2.57]}, "height_over_the_clean_face's_outermost_heavy_atom_ang": 1.9, "binding_energy_eV": {"r²SCAN": 192.78, "RPBE": 193.01, "PBEsol": 192.92}, "shifts": [{"from": "free BF3's B bonded to 3 F", "eV": {"r²SCAN": -5.21, "RPBE": -5.08, "PBEsol": -4.91}, "initial-state_part_in_r²SCAN_eV": -0.24, "final-state_part_in_r²SCAN_eV": -4.97}], "in_r²SCAN": {"bader_charge_without_and_with_the_hole_e": [1.66, 1.33], "species'_gain_of_bader_electrons_with_the_hole": 0.8, "correction_for_the_hole's_images_already_included_eV": -0.01}}, {"line": "F 1s", "atom": "F2", "which_is": "F in BF3, bonded to B, and to W of the surface", "atoms_like_it_with_itself": 3, "bond_lengths_ang": {"B": [1.41], "surface W": [2.32]}, "height_over_the_clean_face's_outermost_heavy_atom_ang": 2.3, "binding_energy_eV": {"r²SCAN": 686.11, "RPBE": 686.05, "PBEsol": 686.12}, "shifts": [{"from": "free BF3's F bonded to B", "eV": {"r²SCAN": -3.78, "RPBE": -3.89, "PBEsol": -3.74}, "initial-state_part_in_r²SCAN_eV": 0.16, "final-state_part_in_r²SCAN_eV": -3.94}], "in_r²SCAN": {"bader_charge_without_and_with_the_hole_e": [-0.84, -0.09], "species'_gain_of_bader_electrons_with_the_hole": 0.48, "range_of_the_like_atoms'_initial-state_shifts_from_this_one_eV": [-0.25, 0.0], "correction_for_the_hole's_images_already_included_eV": -0.02}}, {"line": "W 4f7/2", "atom": "W3", "which_is": "surface W bonded to 10 W, and to F and B of the species", "atoms_like_it_with_itself": 3, "bond_lengths_ang": {"W": "2.72 to 3.19", "species F": [2.32], "species B": [2.57]}, "height_over_the_clean_face's_outermost_heavy_atom_ang": 0.1, "binding_energy_eV": {"r²SCAN": 31.39, "RPBE": 31.39, "PBEsol": 31.4}, "shifts": [{"from": "the substrate's own line", "eV": {"r²SCAN": 0.0, "RPBE": 0.0, "PBEsol": 0.01}, "initial-state_part_in_r²SCAN_eV": 0.17, "final-state_part_in_r²SCAN_eV": -0.17}], "in_r²SCAN": {"bader_charge_without_and_with_the_hole_e": [0.21, -0.37], "range_of_the_like_atoms'_initial-state_shifts_from_this_one_eV": [-0.18, 0.0], "correction_for_the_hole's_images_already_included_eV": 0.0}}], "agreement_of_the_functionals": {"shifts_whose_sign_they_agree_on": 2, "shifts_whose_sign_they_disagree_on": 0, "other_shifts_within_0.1_eV_of_zero_in_one_or_more": 1, "their_mean_span": "0.15 eV, or 5% of the shifts' mean size"}, "clean_face's_top_atoms'_binding_energies_in_r²SCAN_eV": ["W bonded to 10 W, 0.0 Å deep: 31.16", "W bonded to 14 W, 2.2 Å deep: 31.40"], "structure": {"about": "In Å, with z along the outward normal. The atoms with lines are numbered, and the rest of the species and the slab's nearest atoms follow.", "cell_ang": [[10.951, 0.0, 0.0], [-3.65, 10.325, 0.0], [0.0, 0.0, 20.0]], "atoms": ["B1 0.00 0.00 0.00", "F2 0.10 1.35 0.40", "W3 0.31 1.73 -1.88", "F -1.24 -0.55 0.40", "F 1.06 -0.75 0.49", "W -1.53 -0.87 -1.88", "W 1.24 -0.88 -1.92", "W -0.59 0.42 -4.09", "W 1.22 3.01 -4.10", "W -0.60 4.31 -1.95", "W 3.07 1.72 -1.96", "W -2.46 1.74 -1.97", "W -1.51 3.00 -4.10", "W 2.13 0.43 -4.10", "W 2.14 4.30 -1.94"]}, "run_times": ["the ground state of a slab in VASP, in PBEsol and then RPBE and then r²SCAN (68 atoms): 3,972 s on 16 vCPUs (Intel Xeon).", "a core hole of a slab in VASP, in PBEsol and then RPBE and then r²SCAN, 3 runs (68 atoms): 4,753 to 7,063 s each on 16 vCPUs (Intel Xeon)."]}